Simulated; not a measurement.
{"material": "amorphous As₂₉Ge₂₁Se₅₀", "family": "infrared chalcogenide glasses", "design": {"base": "Se", "second": "Ge", "second_percent": 21, "third": "As", "third_percent": 29, "fourth": null, "fourth_percent": 0}, "nominal_atomic_percent": {"As": 29.0, "Ge": 21.0, "Se": 50.0}, "method": "One cell of this glass, which learned potentials quenched from the melt and DFT then relaxed. One cell's values scatter about the glass's. The melts were cooled under a load, which was chosen to bring six trial glasses near their measured densities. So fast a quench leaves more disorder than a real glass has, and the composition may really crystallise or unmix. VASP then calculated the cells in r²SCAN+rVV10 at one k-point, without spin. A cell counts as relaxed if no force is over 0.15 eV/Å. A learned potential proposes how the ions follow a strain or a field, and directions in which it slides are pinned. That can leave one cell's modulus a fifth too high. The moduli are Voigt's averages, an upper bound. Neighbours are counted within 0.4 Å of the sum of their covalent radii but not across four-membered rings, and their means are over the atoms. The mean bond length averages each kind of bond's median. The formation energy is from the elements' crystals and molecules, whose runs had their own cutoff and k-meshes, with no correction. The electrons' responses are plain r²SCAN's. The spectrum is of independent electrons on a finer mesh, with the empty bands raised by HSE06's shift. Tauc's line is fitted where α is 100,000 to 400,000 per cm. The index is at 1550 nm, from that spectrum alone. The index leaves out the defects' absorption, below the Tauc gap or under 0.25 eV in r²SCAN. A nearly gapless cell's index can be a fifth from the others'.", "check_against_measurements": {"summary": "Against measurements on chalcogenide films and glasses, this method's mean error, and its root-mean-square error in a change, were: density 3% low and 4% (32 cases, and 1 with no value); Young's modulus 14% low and 20% (32 cases); index 7% high and 11% (18 cases); dielectric constant κ 4% high and 24% (8 cases, and 2 with no value); Tauc gap 22% low and 29% (27 cases). Over amorphous materials of all sorts, they were 1% high and 2% for 50 bond lengths, and 1% high and 13% for 53 coordination numbers. Between like materials the Tauc gap did no better than predicting no change. There were too few cases to judge dielectric constant κ. No formation energy or thermal conductivity was compared.", "properties": {"density": {"bar": "met", "least_change_taken_as_resolved": "10%"}, "Young's modulus": {"bar": "missed, with an error in a change of 20%, against a bar of 13% and 44% for predicting no change", "least_change_taken_as_resolved": "22%"}, "refractive index": {"bar": "missed, with an error in a change of 11%, against a bar of 3.5% and 22% for predicting no change", "least_change_taken_as_resolved": "13%"}, "mean bond length": {"bar": "missed, with an error in a change of 2.7% among films, against a bar of 2% and 22% for predicting no change", "least_change_taken_as_resolved": "4%"}, "mean coordination number": {"bar": "missed, with an error in a change of 13% (15% among films), against a bar of 10% and 69% for predicting no change", "least_change_taken_as_resolved": "17%"}}, "failed": {"Tauc gap, between like materials": "an error in a change of 29%, against a bar of 9% and 24% for predicting no change"}}, "atoms_in_the_cell": {"As": 30, "Ge": 21, "Se": 51}, "density_g_per_cm3": 4.423, "youngs_modulus_gpa": 19.918, "mean_coordination": 2.706, "mean_bond_length_angstrom": 2.419, "formation_energy_ev_per_atom": -0.096, "bulk_modulus_gpa": 15.006, "shear_modulus_gpa": 7.788, "failures": [], "structure_from_the_learned_potential": {"cubic_cell_side_angstrom": 14.195, "positions_angstrom": {"As": [[6.461, 4.923, 11.136], [1.731, 3.625, 8.647], [7.713, 4.021, 4.158], [3.556, 11.893, 1.277], [0.713, 10.154, 5.413], [11.664, 6.84, 9.278], [2.854, 7.386, 8.243], [11.151, 10.539, 9.861], [11.75, 9.0, 8.053], [10.543, 0.266, 0.755], [13.08, 3.756, 5.989], [2.041, 5.091, 2.14], [5.309, 4.552, 3.822], [0.68, 7.235, 7.091], [3.805, 6.206, 6.316], [4.565, 2.329, 4.705], [11.241, 12.563, 8.377], [8.655, 7.483, 9.883], [9.863, 13.218, 2.871], [5.187, 6.884, 1.59], [2.672, 5.574, 9.867], [1.856, 0.459, 10.708], [2.867, 10.005, 14.034], [12.492, 10.612, 5.0], [4.041, 1.338, 11.659], [5.893, 2.255, 6.878], [5.391, 3.313, 1.652], [5.256, 7.976, 5.345], [6.379, 5.129, 0.271], [8.977, 9.759, 10.892]], "Ge": [[1.531, 12.883, 2.306], [6.872, 10.088, 0.447], [12.642, 13.998, 11.671], [12.853, 10.801, 11.829], [14.134, 9.078, 8.492], [7.538, 7.542, 2.255], [13.335, 7.557, 2.858], [8.356, 13.772, 7.175], [10.121, 2.685, 13.343], [6.779, 10.865, 2.808], [12.917, 7.488, 11.299], [4.867, 4.687, 9.298], [4.387, 10.914, 3.357], [10.941, 4.055, 10.269], [12.645, 11.087, 2.562], [5.112, 12.71, 12.554], [0.992, 1.533, 4.348], [10.253, 2.783, 7.12], [1.589, 12.299, 4.66], [7.409, 10.054, 7.564], [13.978, 5.582, 0.092]], "Se": [[7.434, 2.317, 2.49], [3.903, 12.498, 5.033], [10.394, 11.139, 1.756], [4.684, 4.938, 12.746], [2.219, 0.949, 2.392], [13.502, 13.032, 1.494], [8.556, 7.978, 7.532], [5.878, 5.477, 7.301], [8.869, 5.683, 2.77], [13.221, 13.427, 9.44], [2.396, 3.256, 5.243], [11.07, 12.49, 12.484], [1.778, 6.844, 0.483], [12.454, 2.164, 7.741], [1.073, 2.761, 10.754], [8.616, 0.878, 13.55], [4.177, 2.431, 8.631], [4.979, 8.61, 13.97], [8.921, 3.367, 8.974], [11.838, 8.344, 4.553], [3.528, 8.758, 3.829], [12.069, 6.276, 1.32], [9.281, 1.159, 5.644], [8.501, 8.408, 0.222], [3.497, 11.037, 11.981], [6.007, 14.037, 7.064], [9.481, 13.906, 9.279], [8.006, 9.212, 3.93], [10.832, 4.612, 5.701], [11.954, 2.121, 11.853], [0.726, 6.116, 3.916], [13.583, 5.333, 12.006], [0.579, 13.995, 5.927], [0.636, 3.548, 0.908], [0.643, 14.021, 12.693], [13.054, 2.44, 3.949], [9.684, 4.755, 12.381], [0.719, 8.676, 10.697], [13.602, 5.66, 8.383], [6.407, 7.318, 10.72], [5.136, 9.753, 6.953], [14.175, 9.472, 1.71], [10.957, 2.599, 1.357], [0.99, 11.006, 7.653], [5.478, 13.904, 10.575], [4.217, 0.295, 13.836], [7.183, 10.857, 9.767], [7.267, 11.843, 13.14], [8.744, 11.576, 6.242], [11.724, 8.785, 12.831], [7.443, 13.124, 2.817]]}}, "structure_relaxed_by_dft": {"cubic_cell_side_angstrom": 14.307, "positions_angstrom": {"As": [[6.37, 5.659, 11.261], [1.547, 3.967, 8.853], [7.732, 4.079, 4.287], [3.67, 12.022, 1.39], [0.711, 10.179, 5.398], [11.294, 7.075, 9.426], [2.907, 7.536, 8.323], [11.417, 10.729, 9.868], [11.766, 9.076, 8.091], [10.76, 0.181, 0.946], [13.261, 3.785, 6.073], [2.063, 5.199, 1.91], [5.312, 4.554, 3.92], [0.714, 7.051, 7.166], [3.882, 6.303, 6.437], [4.632, 2.301, 4.8], [11.519, 12.694, 8.352], [8.955, 7.761, 10.016], [10.001, 13.119, 2.997], [5.281, 6.92, 1.751], [2.842, 5.774, 9.982], [1.83, 0.782, 10.738], [2.918, 10.076, 0.057], [12.607, 10.702, 4.93], [4.148, 1.33, 11.64], [6.072, 2.264, 6.95], [5.485, 3.335, 1.75], [5.358, 8.095, 5.491], [6.455, 5.169, 0.353], [9.254, 10.054, 10.948]], "Ge": [[1.577, 12.945, 2.361], [6.853, 10.093, 0.489], [12.828, 14.176, 11.662], [13.04, 10.927, 11.931], [14.158, 8.905, 8.489], [7.629, 7.584, 2.328], [13.475, 7.588, 2.855], [8.578, 13.874, 7.086], [10.213, 2.501, 13.416], [6.851, 10.924, 2.859], [12.677, 7.604, 11.407], [4.973, 4.666, 9.442], [4.485, 11.032, 3.482], [10.734, 4.04, 10.287], [12.78, 11.088, 2.493], [5.039, 12.725, 12.653], [1.052, 1.527, 4.408], [10.348, 2.77, 7.064], [1.617, 12.358, 4.722], [7.582, 10.203, 7.633], [13.923, 5.624, 0.013]], "Se": [[7.538, 2.381, 2.597], [3.935, 12.611, 5.155], [10.54, 11.156, 1.653], [4.803, 4.816, 12.986], [2.221, 0.923, 2.427], [13.698, 13.027, 1.439], [8.62, 8.077, 7.636], [5.941, 5.492, 7.396], [8.975, 5.797, 3.047], [13.476, 13.576, 9.458], [2.471, 3.208, 5.383], [11.276, 12.669, 12.502], [1.645, 6.873, 0.223], [12.526, 2.167, 7.772], [1.225, 3.095, 11.082], [8.808, 0.639, 13.867], [4.445, 2.369, 8.705], [4.985, 8.602, 14.184], [8.868, 3.283, 8.827], [11.98, 8.402, 4.541], [3.606, 8.886, 3.973], [12.112, 6.333, 1.38], [9.472, 1.14, 5.525], [8.521, 8.426, 0.248], [3.4, 11.036, 12.235], [6.241, 14.124, 7.105], [9.766, 14.107, 9.158], [8.133, 9.282, 3.957], [11.02, 4.637, 5.73], [11.979, 2.123, 11.782], [0.853, 6.198, 3.809], [13.207, 5.395, 12.11], [0.507, 14.045, 5.918], [0.578, 3.618, 0.824], [0.7, 14.265, 12.708], [13.255, 2.499, 3.99], [9.246, 4.33, 12.349], [0.468, 8.615, 10.774], [13.913, 5.489, 8.626], [5.475, 7.659, 10.598], [5.282, 9.89, 7.085], [14.288, 9.464, 1.638], [11.147, 2.592, 1.297], [0.818, 10.936, 7.693], [5.393, 13.821, 10.605], [4.256, 0.29, 13.866], [7.43, 11.094, 9.794], [7.179, 11.835, 13.249], [8.982, 11.636, 6.249], [11.684, 9.041, 12.97], [7.603, 13.165, 2.784]]}}, "run_times": ["melt and quench on a learned NEP in LAMMPS, and an anneal on PET-MAD-S 1.6, 6 runs (98 to 102 atoms): 1,359 to 1,434 s each on 4 vCPUs (AMD EPYC).", "r²SCAN+rVV10 relaxation in VASP, 6 runs (98 to 102 atoms): 789 to 2,566 s each on 16 vCPUs (AMD EPYC).", "r²SCAN response to a field in VASP, 4 runs (98 to 102 atoms): 1,369 to 3,013 s each on 16 vCPUs (AMD EPYC).", "r²SCAN+rVV10 force constants in VASP, 4 runs (98 to 102 atoms): 448 to 794 s each on 16 vCPUs (AMD EPYC).", "r²SCAN+rVV10 elastic constants in VASP, 6 runs (98 to 102 atoms): 597 to 2,359 s each on 16 vCPUs (AMD EPYC, Intel Xeon).", "HSE06 levels in VASP, 4 runs (98 to 102 atoms): 127 to 319 s each on 16 vCPUs (AMD EPYC, Intel Xeon).", "r²SCAN optical spectrum in VASP, 4 runs (98 to 102 atoms): 424 to 1,058 s each on 16 vCPUs (AMD EPYC)."]}